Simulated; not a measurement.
{"formula": "Rb2SrCeBr8", "space_group": "P2/m", "property": "Bader charges", "method": {"name": "r²SCAN+rVV10, with Bader's analysis of the density", "program": "our DFT code", "known_error": "In our tests on over 100 crystals, our DFT code's and VASP's mean charges of an element differed by 0.01 e in the median, and by about 0.3 e at most, in perchlorates, where our DFT code's match a calculation with all the electrons."}, "notes": ["Sites are numbered by element in the order of the structure's list, and are given only where an element's atoms differ by 0.05 e or more.", "A Bader charge is not an oxidation state: in a salt it's usually smaller, and in an alloy it also counts how the atoms share the space.", "Our own script averages the atoms' charges, and gives any maximum of the density on a bond between two like atoms of a non-metal or metalloid to those atoms.", "The remaining notes are on the crystal's structure and ground state.", "r²SCAN leaves the 4f electron of trivalent Ce at the Fermi level, which can make an insulator a metal. A partly filled 4f shell has several states in r²SCAN, and a calculation can end in one that is up to 0.1 eV per atom above the lowest."], "caution": "The crystal's structure or ground state is in some doubt; see the notes after the results.", "structure": {"cell": {"a": 6.369, "b": 9.105, "c": 8.237, "beta": 88.43}, "sites": [["Rb", "2i", 0, 0.2492, 0], ["Sr", "1g", 0.5, 0, 0.5], ["Ce", "1h", 0.5, 0.5, 0.5], ["Br", "2m", 0.2583, 0, 0.2027], ["Br", "2n", 0.2932, 0.5, 0.2094], ["Br", "4o", 0.2427, 0.2741, 0.6233]], "relaxed_in": "r²SCAN+rVV10", "starting_structure": "a calculated one from the Alexandria database"}, "values": {"mean_charges_e": {"Rb": 0.86, "Sr": 1.6, "Ce": 2.06, "Br": -0.67}, "charges_of_unlike_sites_e": {"Br1": -0.81, "Br2": -0.61, "Br3": -0.64}, "mean_basin_volumes_Å3": {"Rb": 29.1, "Sr": 20.4, "Ce": 18.8, "Br": 43.9}}, "ground_state": {"method": "r²SCAN+rVV10", "program": "our DFT code", "energy_above_hull_meV_per_atom": 104, "magnetic_order": "none"}, "notes_on_the_results": {"notes": ["The basins leave out 6% of the cell, where the density is under 0.001 electrons per bohr³.", "The remaining notes are on the crystal's structure and ground state.", "Started from a learned potential's guess instead, DFT relaxes the crystal into another form, with space group P2/m and 38.41 Å³ per atom, which is 3 meV per atom lower.", "At its size, the gap in r²SCAN+rVV10 is typically 20 to 40% too narrow, by our tests, and can be under half the real one.", "Its Ce comes out tetravalent, with no moment, which is doubtful in a compound without N, O, F or Cl: in our tests Ce was trivalent in all 30 such compounds that had a gap and a measured structure, though most of their formulas ask for that. So the real crystal, if it exists, may have moments on Ce, and then a narrower gap or none, whatever the method's usual error."]}, "run_times": {"this_property": ["Our DFT code, r²SCAN+rVV10 single point with Bader charges (12 atoms, 80 k-points): 18 s on 16 vCPUs (Intel Xeon)."]}}